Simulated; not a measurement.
{"formula": "ZnAl2Te2Se2", "space_group": "C2", "property": "band gap's change with temperature", "method": {"name": "the non-adiabatic theory of Allen, Heine and Cardona, with r²SCAN's electrons and harmonic phonons from displaced atoms in a supercell, and a learned potential's thermal expansion", "program": "VASP 6.6.1, with our DFT code for the Born charges, the electronic permittivity and the expansion's effect on the gap; UPET 0.3.1 for the learned potentials; phonopy 4.13.0 to test the phonons; and our own scripts for the force constants, the longest polar waves, Fröhlich's estimate and the expansion", "known_error": "In our tests on tetrahedral group IV, III–V and II–VI semiconductors, 12 slopes near 300 K were typically 12% off measurement, mostly too gentle, and 15 zero-point shifts 40% off (most against the values in Miglio et al., arXiv:2011.12765), mostly too large in size, but other crystals may err far more: in LiH the method missed nearly all of the gap's measured fall from 0 to 300 K."}, "notes": ["Each shift, and each change of the cell, is from the static crystal, whose atoms are at rest. A band edge's shift is positive upward in energy. The edges' wave vectors are the ground state's, and a real or warm crystal may order its valleys otherwise. Excitons, spin–orbit coupling and the phonons' anharmonicity are left out.", "The thermal expansion is by the quasi-harmonic approximation to first order, in the learned potential PET-OMAD, on a structure that the potential relaxed and DFT didn't. Its strains are put on the cell that is given, and DFT gives their effect on the gap.", "Such potentials' expansions are typically 10 to 20% off measurement, and sometimes far more, and they often err on which axis expands more.", "The phonons were calculated in one supercell, of 56 atoms and with one wave vector for its electrons, and interpolated to a mesh of 16×16×16, with a correction for longer polar waves.", "The interpolation has the atoms' dipoles but not their quadrupoles, which overstates the piezoelectric coupling to sound, and can steepen the gap's fall by a few hundredths of a meV/K.", "With Te, spin–orbit coupling can change an edge and its shift.", "The vibrations are calculated without rVV10, in the cell that was relaxed with it.", "Fröhlich's binding, αħω, is what the field of the polar phonons alone would give a carrier at its band edge, and is only for comparison. Its mass is the square of the mean of √m over directions and over the edge's bands, a polar phonon's energy from the edge.", "A band edge's k is in the reciprocal vectors of the cell that is given.", "The gap at 300 K is the ground state's gap without spin–orbit coupling plus the shift, so it has that gap's error.", "The remaining notes are on the crystal's structure and ground state.", "The gap in r²SCAN+rVV10 is typically 20 to 30% too narrow, by our tests.", "With spin–orbit coupling a gap in r²SCAN+rVV10 is usually too narrow, so it needn't be nearer the real one than the gap without."], "caution": "Some of these results are doubtful; see the notes after them.", "structure": {"cell": {"a": 8.093, "b": 11.251, "c": 5.802, "beta": 133.95}, "sites": [["Zn", "2a", 0, 0, 0], ["Al", "2a", 0, 0.4973, 0], ["Al", "2b", 0, 0.2659, 0.5], ["Te", "4c", 0.229, 0.6386, 0.4951], ["Se", "4c", 0.2446, 0.3739, -0.0015]], "relaxed_in": "r²SCAN+rVV10", "starting_structure": "a calculated one from the Open Quantum Materials Database"}, "values": {"slope_at_300_K_meV_per_K": -0.54, "zero_point_shift_meV": -90, "shift_at_300_K_meV": -205, "change_from_0_to_300_K_meV": -115, "band_gap_at_300_K_in_r²SCAN+rVV10_eV": 1.72, "by_vibrations_at_a_fixed_lattice": {"slope_at_300_K_meV_per_K": -0.52, "zero_point_shift_meV": -87, "shift_at_300_K_meV": -199}, "by_thermal_expansion": {"slope_at_300_K_meV_per_K": -0.02, "zero_point_shift_meV": -3, "shift_at_300_K_meV": -5}, "valence_edge_at_a_fixed_lattice": {"at": "Γ", "slope_at_300_K_meV_per_K": 0.32, "zero_point_shift_meV": 55, "shift_at_300_K_meV": 124}, "conduction_edge_at_a_fixed_lattice": {"at": "the zone-boundary point k = (1, 0, −0.5)", "slope_at_300_K_meV_per_K": -0.2, "zero_point_shift_meV": -32, "shift_at_300_K_meV": -75}, "frohlich_coupling": {"hole": 0.74, "electron": 0.44}, "frohlich_binding_meV": {"hole": 24, "electron": 14}, "frohlich_mass_m_e": {"hole": 0.69, "electron": 0.24}, "mean_electronic_permittivity": 6.6, "mean_static_permittivity": 9.1, "mean_polar_phonon_meV": 33, "mean_phonon_meV": 22, "rms_displacement_along_one_axis_pm": {"Al": {"0 K": 5.3, "300 K": 10.5}, "Zn": {"0 K": 5.0, "300 K": 12.0}, "Se": {"0 K": 4.5, "300 K": 10.5}, "Te": {"0 K": 4.0, "300 K": 10.3}}, "volume_change_in_a_learned_potential_percent": {"0 K": 0.37, "300 K": 0.82}, "axes_change_at_300_K_in_a_learned_potential_percent": {"a": 0.68, "b": -0.26, "c": 0.46}}, "ground_state": {"method": "r²SCAN+rVV10", "program": "our DFT code", "energy_above_hull_meV_per_atom": 21, "band_gap_eV": 1.93, "band_gap_with_spin_orbit_eV": 1.81, "magnetic_order": "none"}, "notes_on_the_results": {"notes": ["A second learned potential, PET-MAD, gives its own expansion, likewise of a structure that it relaxed, which moves the gap by −4 meV at 0 K and −9 meV at 300 K, with a slope of −0.028 meV/K.", "Halving that mesh moves the shifts at 0 and 300 K by 10 and 2 meV, and the slope by 0.06 meV/K.", "Another valley lies close to the valence edge, and may shift differently.", "Another valley lies close to the conduction edge, and may shift differently.", "In VASP's runs for the vibrations, the gap between the wave vectors of the ground state's edges is 1.95 eV before any shift."]}, "run_times": {"this_property": ["Our DFT code, r²SCAN single point (7 atoms, 75 k-points): 10 s on 4 vCPUs (AMD EPYC).", "Our DFT code, r²SCAN DFPT permittivity and Born charges with their ground state (7 atoms, 75 k-points, 288-point k-mesh for the density and further k-points of its own for the field's response): 51 s on 16 vCPUs (AMD EPYC).", "The learned potential PET-OMAD, relaxation, and quasi-harmonic phonons in supercells (7-atom unit cell): 89 s on 4 vCPUs (AMD EPYC).", "Our DFT code, r²SCAN+rVV10 single point, 7 runs (7 atoms, 200 k-points): 27 to 34 s each on 4 vCPUs (Intel Xeon), summing to 3.6 min.", "Our DFT code, r²SCAN+rVV10 single point with band energies, 11 runs (7 atoms, 48 k-points): from 12 s (bands at 5 k-points) to 26 s (bands at 52 k-points) on 4 vCPUs (Intel Xeon), summing to 3.6 min.", "The learned potential PET-MAD, relaxation, and quasi-harmonic phonons in supercells (7-atom unit cell): 99 s on 4 vCPUs (AMD EPYC)."]}}